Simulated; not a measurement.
{"series": "The residual resistivity of nitrides with Ru on sites of the other element, about 12 for each 100 of all the crystal's sites", "what_changes": "the host", "about": "These values are gathered from the members' own records, and the series may have further members that aren't given here. A pair of members is compared in the methods that have both. The methods disagree on it if two put it in opposite orders, each by more than any stated margin, and it's otherwise too close to tell if one is within that margin. Signs are counted likewise. A percentage is null where the mean size is within the margin. Agreement between methods doesn't show that they're right.", "quantities": [{"quantity": "the residual resistivity, in µΩ·cm", "methods_and_checks": ["The Kubo–Greenwood formula on plane-wave DFT in VASP, with our own extrapolation from an added scattering rate η to none, in three random supercells of about 200 sites, with their atoms at rest after relaxations by a learned potential and then PBEsol. The cells' scatter leaves a value unsure by several per cent or more, in all the methods alike, so close members' order is unsure. We didn't calculate whether a crystal would hold so much disorder. We compared about 680 of our results with about 3 defects for each 100 sites, in PBEsol, with the dilute limit by another method and program, which they needn't match exactly. In hosts with ample carriers, about 530 defects with no spin gave a median of 0.99 times that limit, with four fifths between 0.78 and 1.22 times, and all between 0.3 and 2.5. Another 70 weak scatterers, whose limit is under 5 µΩ·cm, gave 0.8 to 2.3 times, and 34 that were run with spin 0.2 to 1.9. In semimetals and other hosts with few carriers, 46 gave 0.1 to 3.3 times. That leaves out the cases that we call unresolved and ten whose guests lay in another place, and no larger amount was compared. The functionals share these errors, so their spread is no bound on them. This method narrowly passed its lab check on crystals. r²SCAN (or PBEsol, for three with moments) was off by a factor of 1.32 on average, where our limit for passing is 1.35, against the measured residual resistivities of 21 crystals with 2 to 26% of vacancies or solutes. It gave 0.6 to 1.3 times the measured value, but 3.5 times for one nitride whose perfect crystal is unstable. It put in the right order all ten pairs that differ only in amount, and whose measured values differ by over 20%. None had interstitials or exchanged atoms, and none was of NiAl, TiN, Ru, Mo, Rh or Ir."], "members": [{"member": "HfN (rock salt), with 12.0 for each 100 of all its sites, which is 24% of its Hf sites", "note": "Above about 300 µΩ·cm, localisation and the functionals' too small gaps matter, so the true value may be far higher. A relaxation stopped early, with forces of up to 0.14 eV/Å and pressures of up to 0.1 GPa.", "r²SCAN": 537.0, "PBEsol": 452.0, "LDA": 446.0}, {"member": "Ta2N (anti-CdI2 type), with 12.1 for each 100 of all its sites, which is 18% of its Ta sites", "r²SCAN": 154.0, "PBEsol": 149.0, "LDA": 148.0}, {"member": "ZrN (rock salt), with 12.0 for each 100 of all its sites, which is 24% of its Zr sites", "note": "Above about 300 µΩ·cm, localisation and the functionals' too small gaps matter, so the true value may be far higher.", "r²SCAN": 385.0, "PBEsol": 346.0, "LDA": 344.0}], "agreement": {"margin": 2.0, "all methods": {"on_each_member's_sign": {"agree": 3, "disagree": 0}, "on_each_pair's_order": {"agree": 3, "disagree": 0}}, "PBEsol against r²SCAN": {"on_each_member's_sign": {"agree": 3, "disagree": 0}, "on_each_pair's_order": {"agree": 3, "disagree": 0}, "mean_difference": -43.0, "mean_absolute_difference_as_percent_of_the_mean_size": 12.0, "mean_absolute_difference_in_changes_between_members_as_percent_of_their_mean_size": 20.9}, "LDA against r²SCAN": {"on_each_member's_sign": {"agree": 3, "disagree": 0}, "on_each_pair's_order": {"agree": 3, "disagree": 0}, "mean_difference": -46.0, "mean_absolute_difference_as_percent_of_the_mean_size": 12.8, "mean_absolute_difference_in_changes_between_members_as_percent_of_their_mean_size": 22.2}}}]}